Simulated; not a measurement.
{"subject": "Diffusion of one Cu adatom on Ta(110) with Au in a quarter of its top layer", "series": ["Adatoms on Ta(110) with Au in a quarter of its top layer, in which the adatom changes", "Cu adatoms on Ta(110), with a solute in a quarter of its top layer, in which the solute changes"], "substrate": "The cell has Au₄Ta₆₀ and one adatom, in 11.41 × 11.41 Å at 109°, and is 22.5 Å high. It was cut from the bcc crystal (a = 3.294 Å in r²SCAN+rVV10), with close-packed rows along x, and its lowest 32 atoms are held. The added element's arrangement is a chosen model, p(2×2), and wasn't compared with others, such as mixed, clustered or misfitted ones. The clean slab was relaxed in each semilocal method, also from one random shake, which found nothing lower by over 0.02 eV. No other reconstruction was tried, whatever the real face does.", "method": {"r²SCAN+rVV10": "Plane-wave PAW in the DFT code, with a cutoff of 450 eV (the middle of a smooth one), 3 × 3 k-points centred on Γ, Gaussian smearing of 0.15 eV extrapolated to zero, and a dipole correction. Sites and saddles were run without spin, unless a test of each found a lower magnetic state. Each site and saddle is converged to 0.03 eV/Å on DFT's own forces, and each saddle's DFT curvature along its path is negative or nearly zero, unless a doubt says otherwise. Forces had an SCF tolerance of 1e-6 eV an atom, which is looser than the default. Each energy had the default, and the program's search for lower electronic states.", "PBEsol": "Converged in the same way at its own lattice constant (-0.4%), with a cutoff of 420 eV. r²SCAN+rVV10's points didn't give its barriers, so it had a search of its own, from those paths.", "RPBE": "Converged in the same way at its own lattice constant (+1.4%), with a cutoff of 420 eV. r²SCAN+rVV10's points didn't give its barriers, so it had a search of its own, from those paths.", "search": "The learned potential PET-MAD-S v1.6.0, corrected to this case's 31 r²SCAN+rVV10 points, proposed the structures. From 13 unlike places it found 2 sites and traced 5 paths between sites, and 5 exchanges with one surface atom, of which DFT followed the lowest if it came within about 0.6 eV of the hops. Every energy here is DFT's, but which sites a saddle joins, and the stability of each point in other directions, rest on that corrected potential.", "left_out": "The energies have no zero-point or thermal part, and no spin–orbit coupling. The cell is neutral, and the surface has no defects but those named."}, "known_errors": ["No measurement on a strained, capped, alloyed or partly covered metal was compared. Against 87 measured barriers on flat faces, mostly of metals, r²SCAN+rVV10's median error is 26% (0.08 eV), more often too high than too low, which misses our mark of 20%. Between cases that share an adatom or a substrate and differ by over 0.1 eV, it has the right order in 169 of 186 pairs, with a mean error of 47% of the mean difference. The measurements have errors too, and those of different laboratories sometimes differ severalfold. On the 67 that all three have, the median errors are 25% in r²SCAN+rVV10, 26% in PBEsol and 19% in RPBE.", "Against 26 measured adsorption energies of metal atoms, nearly all on metals, r²SCAN+rVV10's median error is 26% (0.53 eV; always guessing the measured median gives 15%), and it binds too strongly in 21. That misses our mark of 10%.", "A harder search from other starts, begun on another potential, was made for 24 random cases of this sort. It changed none of 31 barriers by over 0.03 eV, and 2 more had a value in only one of the searches. Rearranged structures are only met by chance, and it met one over 0.1 eV below the usual search's lowest in 1 of those cases. In one its lowest site was 1.6 eV (20%) higher.", "In 15 random cases on flat metals, two more layers with a finer k-mesh and more vacuum changed barriers by a mean of 0.01 eV (2% of their mean size) and at most 0.03 eV, and adsorption energies by a mean of 0.04 eV (1% or less of their mean size) and at most 0.14 eV. In 1 case the larger cell gave no barrier. In one more the two cells' lowest sites were unlike structures, 2.8 eV apart.", "In 11 random cases on flat metals, a wider cell changed barriers by a mean of 0.01 eV (3% of their mean size) and at most 0.07 eV, and adsorption energies by a mean of 0.04 eV (1% of their mean size) and at most 0.11 eV. In one more the two cells' lowest sites were unlike structures, 1.1 eV apart."], "meanings": "An adsorption energy is from the clean slab and the free atom, and is negative where the atom binds. A barrier for hopping is the highest saddle on the lowest route that was found from the adatom's lowest site to a copy of it, less that site's energy. A structure counts as rearranged, and not as a site, if an atom of the slab has left its place, or if the adatom lies over 2 Å below where it would touch the slab from above (by covalent radii). In an exchange the adatom takes a surface atom's place, and that atom becomes the adatom. Its barrier also counts from the lowest site.", "energies_eV": {"barrier for hopping, in the easiest direction": {"r²SCAN+rVV10": 0.514, "PBEsol": 0.511, "RPBE": 0.527}, "barrier for exchange with a surface atom": {"r²SCAN+rVV10": 0.946, "PBEsol": 1.015, "RPBE": 0.716}, "adsorption energy": {"r²SCAN+rVV10": -3.821, "PBEsol": -3.736, "RPBE": -3.016}}, "agreement_between_methods": ["The barrier for hopping spans 0.016 eV among these 3 methods, or 3% of their mean size.", "The adsorption energy spans 0.805 eV among these 3 methods, or 23% of their mean size.", "Of the easiest hop and exchange, the easiest hop is lower in r²SCAN+rVV10, PBEsol and RPBE.", "They agree on the sign of each energy that more than one of them gives."], "rates_per_second": {"about": "At 25, 100, 250 and 400 °C, for crossing one copy of that saddle from the site that its barrier counts from, by transition-state theory with no tunnelling or recrossing. Every method takes r²SCAN+rVV10's prefactors, which treat the adatom alone, on a held slab, as a quantum harmonic oscillator. The prefactors haven't been checked against measurements, and an error of 0.1 eV in a barrier changes a rate 49-fold at 25 °C and 5.6-fold at 400 °C.", "hopping, in the easiest direction": {"prefactor": "2.4e12, 2.4e12, 2.4e12, 2.4e12 (from vibrations of 2.5, 4.0 and 5.0 THz at the site, and 3.7 and 5.4 THz across the saddle)", "r²SCAN+rVV10": "5.0e3, 2.8e5, 2.7e7, 3.4e8", "PBEsol": "5.6e3, 3.0e5, 2.9e7, 3.6e8", "RPBE": "3.0e3, 1.8e5, 2.0e7, 2.7e8", "fastest_over_slowest": "1.9, 1.6, 1.4, 1.3"}, "exchange with a surface atom": {"prefactor": "2.4e12, 2.4e12, 2.4e12, 2.4e12 (assumed to be that for hopping in the easiest direction, so these rates may be tenfold off or more)", "r²SCAN+rVV10": "2.5e-4, 4.0e-1, 1.9e3, 2.0e5", "PBEsol": "1.7e-5, 4.7e-2, 4.0e2, 6.1e4", "RPBE": "1.9e0, 5.2e2, 3.1e5, 1.1e7", "fastest_over_slowest": "1.1e5, 1.1e4, 7.6e2, 1.7e2"}}, "routes_in_r²SCAN+rVV10": {"barrier for hopping, in the easiest direction": "Routes of this height span the whole plane. On the corrected potential one of them has 2 moves, of 2.5 and 3.2 Å, and advances by (-5.7, 0.0) Å.", "barrier for exchange with a surface atom": "On the corrected potential the Au atom that is pushed out ends 3.1 Å from where the adatom was."}, "sites_and_saddles_in_r²SCAN+rVV10": {"lowest site": {"place": "a long bridge (the lattice's own site)", "nearest_neighbours_A": "1 Ta at 2.54, 1 Au at 2.56, 2 Ta at 2.75", "height_over_the_clean_slab's_outermost_atom_A": 1.69, "most_displaced_atom_of_the_slab": "Ta, by 0.27 Å", "adatom's_Bader_charge_e": -0.32, "adatom's_Hirshfeld_moment_muB": 0.0, "change_in_the_work_function_eV": -0.09, "atoms_around_the_adatom_A": "Cu 0.00 0.00 0.00; Ta -1.11 -1.57 -1.66; Au 1.09 1.53 -1.74; Ta -1.81 1.20 -1.68; Ta 1.74 -1.31 -1.68; Ta -0.03 -0.04 -3.92"}, "saddle of the hop": {"energy_over_the_lowest_site_eV": 0.514, "place": "a short bridge", "nearest_neighbours_A": "1 Ta at 2.48, 1 Au at 2.49", "height_over_the_clean_slab's_outermost_atom_A": 1.88, "most_displaced_atom_of_the_slab": "Au, by 0.13 Å", "adatom's_Bader_charge_e": -0.19, "adatom's_Hirshfeld_moment_muB": 0.0, "change_in_the_work_function_eV": -0.14, "adatom's_rough_share_of_the_motion_along_the_path": 0.95, "atoms_around_the_adatom_A": "Cu 0.00 0.00 0.00; Ta 1.55 0.01 -1.93; Au -1.51 -0.03 -1.97; Ta 0.52 2.63 -1.81; Ta -0.44 -2.66 -1.85; Ta -2.34 2.71 -1.89; Ta 2.41 -2.71 -1.86"}, "saddle of the exchange": {"energy_over_the_lowest_site_eV": 0.946, "nearest_neighbours_A": "1 Au at 2.46, 1 Ta at 2.57, 2 Ta at 2.63", "height_over_the_clean_slab's_outermost_atom_A": 1.33, "most_displaced_atom_of_the_slab": "Au, by 1.88 Å, with its neighbours 1 Cu at 2.46, 2 Ta at 2.73, 1 Ta at 2.74 Å", "adatom's_Bader_charge_e": -0.42, "adatom's_Hirshfeld_moment_muB": 0.0, "change_in_the_work_function_eV": 0.15, "adatom's_rough_share_of_the_motion_along_the_path": 0.49, "atoms_around_the_adatom_A": "Cu 0.00 0.00 0.00; Au 1.42 2.01 0.09; Ta -1.29 -1.82 -1.29; Ta 1.54 -1.60 -1.40; Ta -2.02 0.93 -1.40; Ta -0.18 -0.26 -3.48; Ta 3.56 1.19 -1.39; Ta -0.06 3.75 -1.39"}, "end of the exchange": {"nearest_neighbours_A": "1 Ta at 2.53, 1 Au at 2.57, 2 Ta at 2.75, 1 Ta at 2.76, 2 Ta at 2.90", "height_over_the_clean_slab's_outermost_atom_A": -0.23, "most_displaced_atom_of_the_slab": "Au, by 2.30 Å, with its neighbours 1 Cu at 2.57, 1 Ta at 2.70, 2 Ta at 2.81 Å", "place": "in the place of the atom that it pushed out", "adatom's_Bader_charge_e": -0.64, "adatom's_Hirshfeld_moment_muB": 0.0, "change_in_the_work_function_eV": -0.03, "atoms_around_the_adatom_A": "Cu 0.00 0.00 0.00; Ta -0.86 -1.21 -2.05; Au 0.95 1.35 1.97; Ta -2.74 0.16 0.19; Ta 1.06 -2.53 0.19; Ta 1.11 1.57 -1.98; Ta 2.87 0.29 0.22; Ta -0.68 2.81 0.22; Ta 2.03 -1.16 -2.00; Ta -1.77 1.53 -2.00; Ta -1.79 -2.52 0.23; Ta 2.16 3.06 0.28"}, "other site 1": {"energy_over_the_lowest_site_eV": 0.024, "place": "0.4 Å from a threefold site", "nearest_neighbours_A": "2 Ta at 2.59, 1 Ta at 2.67", "height_over_the_clean_slab's_outermost_atom_A": 1.9, "most_displaced_atom_of_the_slab": "Ta, by 0.07 Å", "adatom's_Bader_charge_e": -0.43, "adatom's_Hirshfeld_moment_muB": 0.0, "change_in_the_work_function_eV": -0.15, "atoms_around_the_adatom_A": "Cu 0.00 0.00 0.00; Ta 0.65 1.63 -1.90; Ta -1.32 -1.16 -1.90; Ta 1.56 -1.11 -1.86; Au -2.22 1.57 -1.95; Ta -0.31 0.22 -4.13"}}, "in_the_other_searches": {"PBEsol": {"lowest site": {"place": "0.4 Å from a threefold site", "nearest_neighbours_A": "2 Ta at 2.58, 1 Ta at 2.66", "size_of_the_adatom's_moment_muB": 0.0}, "saddle of the easiest hop": {"place": "a short bridge", "nearest_neighbours_A": "1 Ta at 2.47, 1 Au at 2.48", "size_of_the_adatom's_moment_muB": 0.0}}, "RPBE": {"lowest site": {"place": "0.3 Å from a threefold site", "nearest_neighbours_A": "2 Ta at 2.67, 1 Ta at 2.71", "size_of_the_adatom's_moment_muB": 0.0}, "saddle of the easiest hop": {"place": "a short bridge", "nearest_neighbours_A": "1 Ta at 2.54, 1 Au at 2.57", "size_of_the_adatom's_moment_muB": 0.0}}}, "clean_surface": {"work_function_eV": {"r²SCAN+rVV10": 4.56, "PBEsol": 4.52, "RPBE": 4.27}, "top_layer's_d_band_centre_from_the_Fermi_level_eV": {"r²SCAN+rVV10": {"Au": -4.72, "Ta": 1.01}}}, "free_atom": {"moment_muB": {"r²SCAN+rVV10": 1.0, "PBEsol": 1.0, "RPBE": 1.0}}, "run_times": ["r²SCAN+rVV10 relaxation of a bulk metal in the DFT code (1 atoms): 12 s on 8 vCPUs (AMD EPYC).", "r²SCAN+rVV10 relaxation of a clean slab (64 atoms): 897 s on 16 vCPUs (AMD EPYC).", "search for sites and paths on the learned potential PET-MAD-S v1.6.0 (65 atoms): 442 s on 8 vCPUs (AMD EPYC).", "r²SCAN+rVV10 single points that steer the search in the DFT code, 5 runs (65 atoms): 123 to 907 s each on 16 vCPUs (AMD EPYC, AMD EPYC 9755).", "search for sites and paths on the learned potential PET-MAD-S v1.6.0, corrected to the DFT points so far, 10 runs (65 atoms): 278 to 520 s each on 8 vCPUs (AMD EPYC, Intel Xeon).", "r²SCAN+rVV10 points that settle a minimum, and its search for lower states, in the DFT code, 3 runs (65 atoms): 1,271 to 1,906 s each on 16 vCPUs (AMD EPYC, Intel Xeon, Intel Xeon 6975P-C).", "r²SCAN+rVV10 points that settle a saddle, and its search for lower states, in the DFT code, 3 runs (65 atoms): 1,531 to 1,855 s each on 16 vCPUs (AMD EPYC, Intel Xeon).", "r²SCAN+rVV10 single point of a clean slab, with the search for lower states, in the DFT code (64 atoms): 1,812 s on 16 vCPUs (Intel Xeon 6975P-C).", "r²SCAN+rVV10 states of a free atom in the DFT code (1 atoms): 31 s on 8 vCPUs (AMD EPYC).", "r²SCAN+rVV10 single points for the adatom's vibrations in the DFT code, 2 runs (65 atoms): 529 to 657 s each on 16 vCPUs (AMD EPYC, Intel Xeon).", "PBEsol relaxation of a bulk metal in the DFT code (1 atoms): 8 s on 8 vCPUs (AMD EPYC).", "PBEsol relaxation of a clean slab, 2 runs (64 atoms): 98 to 551 s each on 16 vCPUs (Intel Xeon).", "PBEsol single point of a clean slab, with the search for lower states, in the DFT code (64 atoms): 662 s on 16 vCPUs (Intel Xeon).", "PBEsol states of a free atom in the DFT code (1 atoms): 11 s on 8 vCPUs (AMD EPYC).", "PBEsol points that settle a minimum, and its search for lower states, in the DFT code, 3 runs (65 atoms): 674 to 1,118 s each on 16 vCPUs (Intel Xeon, Intel Xeon 6975P-C).", "PBEsol points that settle a saddle, and its search for lower states, in the DFT code, 3 runs (65 atoms): 799 to 871 s each on 16 vCPUs (Intel Xeon 6975P-C).", "PBEsol single points that steer the search in the DFT code, 2 runs (65 atoms): 124 to 240 s each on 16 vCPUs (AMD EPYC, AMD EPYC 9755).", "RPBE relaxation of a bulk metal in the DFT code (1 atoms): 9 s on 8 vCPUs (AMD EPYC).", "RPBE relaxation of a clean slab, 2 runs (64 atoms): 38 to 518 s each on 16 vCPUs (AMD EPYC).", "RPBE single point of a clean slab, with the search for lower states, in the DFT code (64 atoms): 681 s on 16 vCPUs (AMD EPYC).", "RPBE states of a free atom in the DFT code (1 atoms): 11 s on 8 vCPUs (AMD EPYC).", "RPBE points that settle a minimum, and its search for lower states, in the DFT code, 3 runs (65 atoms): 641 to 1,424 s each on 16 vCPUs (AMD EPYC, AMD EPYC 9755).", "RPBE points that settle a saddle, and its search for lower states, in the DFT code, 3 runs (65 atoms): 609 to 917 s each on 16 vCPUs (AMD EPYC, Intel Xeon 6975P-C).", "RPBE single points that steer the search in the DFT code, 2 runs (65 atoms): 153 to 252 s each on 16 vCPUs (AMD EPYC)."]}